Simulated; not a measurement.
{"formula": "Sr2MgRhO6", "space_group": "I4/m", "property": "magnetic ordering temperature, exchange couplings and magnons", "method": {"name": "r²SCAN linear response, with a classical Monte Carlo", "program": "The DFT code and UppASD 6.0.2", "known_error": "On insulators it came within a fifth of the measured ordering temperature for 10 of 16 in our first test, but within a quarter for only 3 of 11 in a second, where it gave 0.5 to 5 times the measured one."}, "notes": ["These values belong to the calculated collinear order, which may well not be the real one, and another order would have others.", "The spins are turned slightly, with all the electrons free to relax, and the energy is mapped on E = −Σ J e·e over pairs of unit vectors, so a positive J favours parallel spins.", "The response is on a k-mesh of 108 points, with 212 empty bands and a smearing of 0.05 eV.", "The model leaves out anisotropy, which can hold a collinear order against a small gain.", "The Curie–Weiss temperature is much rougher than an ordering temperature, and can have the wrong sign where couplings compete.", "A coupling's neighbours are the number of such pairs that an atom of its first site has, on average.", "With the same couplings, quantum spins S would have mean-field and Curie–Weiss temperatures (S + 1)/S times as large as these classical ones.", "An element's sites are numbered as they come in the structure.", "The remaining notes are on the crystal's structure and ground state.", "r²SCAN can choose the wrong magnetic order, or give one to a crystal that really has none."], "caution": "Some of these results are doubtful; see the notes after them.", "values": {"neel_temperature_K": null, "mean_field_temperature_K": null, "curie_weiss_temperature_K": -306, "model_keeps_the_order": false, "magnon_bandwidth_meV": null, "mean_spins_with_what_they_induce_μB": {"Rh": 2.81}, "chief_couplings": [{"pair": "Rh–Rh", "distance_Å": 5.53, "neighbours": 4, "spins": "parallel", "J_meV": -12.1}, {"pair": "Rh–Rh", "distance_Å": 5.57, "neighbours": 8, "spins": "opposed", "J_meV": -5.4}, {"pair": "Rh–Rh", "distance_Å": 7.83, "neighbours": 4, "spins": "parallel", "J_meV": 2.8}, {"pair": "Rh–Rh", "distance_Å": 7.92, "neighbours": 2, "spins": "parallel", "J_meV": 1.1}]}, "structure": {"cell": {"a": 5.534, "c": 7.922}, "sites": [["Sr", "4d", 0, 0.5, 0.25], ["Mg", "2a", 0, 0, 0], ["Rh", "2b", 0, 0, 0.5], ["O", "4e", 0, 0, 0.2576], ["O", "8h", 0.2241, 0.2914, 0]], "relaxed_in": "r²SCAN", "starting_structure": "a calculated one from the Alexandria database"}, "ground_state": {"method": "r²SCAN", "program": "dft", "energy_above_hull_meV_per_atom": 0, "magnetic_order": "antiferromagnetic"}, "notes_on_the_results": {"notes": ["In this calculation it is an insulator. That is judged on a k-mesh, between whose points so narrow a gap may close. The moments on O1 (0.14 μB) and O2 (0.19 μB) count as induced, and not as spins.", "All of one atom's couplings add up to: Rh +8.61 meV. In such a sum each counts as positive where it favours this order. The model fades them out between 7 and 14 Å, and each sum is of the faded ones, though the chief couplings are given whole. In the model, parallel spins lie 44 meV per spin above this order, with the structure held.", "Cooled in UppASD, the model ends in another collinear order, 26 meV per spin below this order. That gain is 86.0% of the cooled state's energy. In that state the Rh–Rh pairs at 5.53 Å that are parallel in this order have a mean cosine of −1.00, and the Rh–Rh pairs at 5.57 Å that are opposed in this order have a mean cosine of 0.00.", "In a classical Monte Carlo (UppASD) the cooled state orders at 146 K, against 238 K in mean field. Since that state isn't the collinear order that was calculated, neither of its temperatures is given as a value. Couplings from small turns may not hold so far from the calculated order, so they suggest only that turning some spins would lower it.", "The remaining notes are on the crystal's structure and ground state.", "Without a U, the gap in r²SCAN of a compound with moments on an open d shell can be several times too narrow.", "The ground state leaves out spin–orbit coupling, which is strong on Rh, and can change or remove the moments, and with them the order and any gap."]}, "run_times": {"this_property": ["r²SCAN single point (20 atoms, 64 k-points, spin-polarised, light settings): 18 s on 4 vCPUs (AMD EPYC).", "r²SCAN single point with exchange couplings (20 atoms, 108 k-points, spin-polarised): 2.7 min on 16 vCPUs (AMD EPYC).", "UppASD, classical Heisenberg Monte Carlo temperature scan with the model's ground state (2 spins and 86 couplings per cell, supercells of some thousands of spins): 53 s on 16 vCPUs (AMD EPYC).", "Together these used 59 vCPU-minutes."]}}